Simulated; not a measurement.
{"formula": "NiTaO(PO4)2", "space_group": "Pnma", "property": "effective masses", "method": {"name": "r²SCAN+U without spin–orbit coupling or phonons, as the bare bands' conductivity masses, averaged over each edge's carriers at 300 K", "program": "The DFT code and BoltzTraP2 26.3.1"}, "notes": ["A carrier's mass is the harmonic mean over directions.", "The distance to the next band is the least at one k-point, among the states within 0.1 eV of the edge.", "The moments are held in their order, which a real crystal may have lost at 300 K. Another order, even of nearly the same energy, can halve or double a heavy mass.", "Values are capped at 50 mₑ. A heavier mass is only rough, and the interpolation's noise can make it far too light.", "These masses can depend strongly on the U, and with the same U two codes differed by a quarter in one of our tests. Real carriers in such a crystal may hop as small polarons, which are left out.", "Coordinates of k are in the reciprocal axes of the conventional cell.", "The remaining notes are on the crystal's structure and ground state.", "In our tests on oxides, the gap in r²SCAN with a U missed measured ones by 0.5 eV on average, and was about as often too wide as too narrow.", "r²SCAN+U can choose the wrong magnetic order, or give one to a crystal that really has none."], "caution": "Some of these results are doubtful; see the notes after them.", "structure": {"cell": {"a": 14.228, "b": 6.384, "c": 7.691}, "sites": [["Ni", "4a", 0, 0, 0], ["Ta", "4c", 0.1237, 0.25, 0.3491], ["P", "4c", 0.3154, 0.25, 0.3746], ["P", "4c", 0.4388, 0.25, 0.8469], ["O", "4c", 0.0211, 0.25, 0.5254], ["O", "4c", 0.0581, 0.25, 0.1462], ["O", "4c", 0.2454, 0.25, 0.5257], ["O", "4c", 0.247, 0.25, 0.2172], ["O", "4c", 0.4731, 0.25, 0.6594], ["O", "8d", 0.1223, 0.5564, 0.3784], ["O", "8d", 0.1168, 0.563, 0.8687]], "relaxed_in": "r²SCAN+U (U = 2.4 eV on Ni)", "starting_structure": "a calculated one from the Materials Project"}, "values": {"electron_mass_mₑ": 19, "electron_masses_by_direction_mₑ": {"along b": 6.8, "along a": "over 50", "along c": "over 50"}, "electron_density_of_states_mass_mₑ": 11, "effective_density_of_conduction_states_at_300_K_per_cm3": 9.2e+20, "conduction_bottom_at": "Γ", "distance_to_the_next_conduction_band_of_its_spin_eV": 0.09, "hole_mass_mₑ": 6.9, "hole_masses_by_direction_mₑ": {"along b": 2.4, "along a": "over 50", "along c": "over 50"}, "hole_density_of_states_mass_mₑ": 7.6, "effective_density_of_valence_states_at_300_K_per_cm3": 5.2e+20, "valence_top_at": "zone-boundary point k = (0, 0, 0.5)", "distance_to_the_next_valence_band_of_its_spin_eV": 0.12}, "ground_state": {"method": "r²SCAN+U", "program": "dft", "energy_above_hull_meV_per_atom": 129, "magnetic_order": "antiferromagnetic", "kind_of_order_is_decided_in_this_method": false}, "notes_on_the_results": {"notes": ["Electrons, whose edge lies at Γ: 6.80 mₑ along b, 220 along a and 460 along c, with a harmonic mean of 19.5. Their density-of-states mass, with all bands and valleys, is 11.1 mₑ. At the edge's own wavevector, the next band of its spin lies 0.37 eV higher. Among the states within 0.1 eV of the edge, that vertical distance falls to about 0.09 eV.", "The valence band comes within 0.02 eV of its top at Γ too.", "Holes, whose edge lies at the zone-boundary point k = (0, 0, 0.5): 2.35 mₑ along b, 140 along a and 300 along c, with a harmonic mean of 6.88. Their band comes within 0.02 eV of that edge at Γ, where the gap counts as direct. Their density-of-states mass, with all bands and valleys, is 7.56 mₑ. At the edge's own wavevector, the next band of its spin lies 0.23 eV lower. Among the states within 0.1 eV of the edge, that vertical distance falls to about 0.12 eV.", "The gap of these bands, 0.34 eV, is well under HSE06's, 1.35, but HSE06 can overstate the gaps of such compounds, so either may be the nearer.", "The real crystal may be a metal, without these band edges.", "The remaining notes are on the crystal's structure and ground state.", "The magnetic order is undecided, since the lowest states are too close to rank with confidence.", "The gap depends on the order: in r²SCAN+U and on the same k-points, another state, with a net moment of 3.0 μB per formula unit, has a gap that is 0.05 eV narrower.", "The ground state's band edges weren't searched for again with spin–orbit coupling, so its gap with that may be too wide."], "on_the_method": {"known_error": "We have no test on magnets or on bands as narrow as its electrons' and holes', whose masses depend strongly on the functional and the U, and whose real carriers often hop as small polarons."}}, "run_times": {"this_property": ["r²SCAN+U single point with band energies, 8 runs (52 atoms, 60 k-points, spin-polarised): from 49 s (bands at 2 k-points) to 4.5 min (bands at 114 k-points) on 16 vCPUs (Intel Xeon), summing to 26 min.", "BoltzTraP2, band interpolation and Boltzmann transport (52 atoms, 20 bands, 299 irreducible k-points): 6 s on 4 vCPUs (AMD EPYC).", "Together these used 6.9 vCPU-hours."]}}